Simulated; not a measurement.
{"series": "A free film of a compound in the phase polar orthorhombic (Pca2₁) with (010) faces, 6 layers of cations thick, in a 2×1 cell, at its crystal's own lattice, bare, doped with 1 × (2 Y for the host's cation and 1 O vacancy) in the cell", "what_changes": "the compound", "about": "These values are gathered from the members' own records, and the series may have further members that aren't given here. A pair of members is compared in the methods that have both. The methods disagree on it if two put it in opposite orders, each by more than any stated margin, and it's otherwise too close to tell if one is within that margin. Signs are counted likewise. A percentage is null where the mean size is within the margin. Agreement between methods doesn't show that they're right.", "quantities": [{"quantity": "the segregation energy from the middle to the top layer, in eV for each atom of the first-named dopant", "methods_and_checks": ["Single points, in VASP unless another code is named, on r²SCAN+rVV10 structures that the learned potential PET-MAD searched, at 0 K with static nuclei. One-shot HSE06 is HSE06's energy and levels on r²SCAN+rVV10's orbitals, without self-consistency. Each member is in the lowest form that was found to keep its phase and its dopants' depth, and their sites in those needn't be alike. r²SCAN+rVV10's segregation energies, against 4 estimated from annealed surfaces (Y in ZrO2 and Al2O3, Ca in MgO and Mg in Al2O3): 143% off on average (our mark is 50%), and 3 are too large in size; 4 of 4 have the right sign. This missed our marks. Their trends across dopants, and the solution energies, are unchecked. A search with twice the effort, from another seed, found a lower form, by over 0.05 eV a cell, in 3 of 35 of the dopants' depths that keep their phase. The largest gain was 1.05 eV a cell, or 70% of their mean solution energy."], "members": [{"member": "HfO2", "note": "The film leaves its phase with the dopants in the middle, so no value here counts from that. The undoped film may have such a lower form too, whether or not its own record has found one, so this doesn't show that the dopants cause it."}, {"member": "ZrO2", "note": "Its record lists doubts. With the dopants in the middle, the bonds of a face's layer change by 0.31 Å, though the film passes our mark, so the values that count from it include that rearrangement.", "r²SCAN+rVV10": 0.117, "r²SCAN": 0.206, "PBEsol": 0.179, "LDA": 0.039, "one-shot HSE06": 0.252}, {"member": "Hf0.5Zr0.5O2", "note": "Its record lists doubts. With the dopants in the middle, the bonds of a face's layer change by 0.31 Å, though the film passes our mark, so the values that count from it include that rearrangement.", "r²SCAN+rVV10": -0.014, "r²SCAN": 0.088, "PBEsol": 0.063, "LDA": -0.072, "one-shot HSE06": 0.156}], "agreement": {"margin": 0.03, "all methods": {"on_each_member's_sign": {"agree": 1, "disagree": 1}, "on_each_pair's_order": {"agree": 1, "disagree": 0}}, "r²SCAN against r²SCAN+rVV10": {"on_each_member's_sign": {"agree": 1, "disagree": 0, "too_close_to_tell": 1}, "on_each_pair's_order": {"agree": 1, "disagree": 0}, "mean_difference": 0.0955, "mean_absolute_difference_as_percent_of_the_mean_size": 145.8, "mean_absolute_difference_in_changes_between_members_as_percent_of_their_mean_size": 9.9}, "PBEsol against r²SCAN+rVV10": {"on_each_member's_sign": {"agree": 1, "disagree": 0, "too_close_to_tell": 1}, "on_each_pair's_order": {"agree": 1, "disagree": 0}, "mean_difference": 0.0695, "mean_absolute_difference_as_percent_of_the_mean_size": 106.1, "mean_absolute_difference_in_changes_between_members_as_percent_of_their_mean_size": 11.5}, "LDA against r²SCAN+rVV10": {"on_each_member's_sign": {"agree": 1, "disagree": 0, "too_close_to_tell": 1}, "on_each_pair's_order": {"agree": 1, "disagree": 0}, "mean_difference": -0.068, "mean_absolute_difference_as_percent_of_the_mean_size": 103.8, "mean_absolute_difference_in_changes_between_members_as_percent_of_their_mean_size": 15.3}, "one-shot HSE06 against r²SCAN+rVV10": {"on_each_member's_sign": {"agree": 1, "disagree": 0, "too_close_to_tell": 1}, "on_each_pair's_order": {"agree": 1, "disagree": 0}, "mean_difference": 0.153, "mean_absolute_difference_as_percent_of_the_mean_size": 232.8, "mean_absolute_difference_in_changes_between_members_as_percent_of_their_mean_size": 26.7}}}, {"quantity": "the segregation energy from the middle to the second layer, in eV for each atom of the first-named dopant", "methods_and_checks": ["Single points, in VASP unless another code is named, on r²SCAN+rVV10 structures that the learned potential PET-MAD searched, at 0 K with static nuclei. One-shot HSE06 is HSE06's energy and levels on r²SCAN+rVV10's orbitals, without self-consistency. Each member is in the lowest form that was found to keep its phase and its dopants' depth, and their sites in those needn't be alike. r²SCAN+rVV10's segregation energies, against 4 estimated from annealed surfaces (Y in ZrO2 and Al2O3, Ca in MgO and Mg in Al2O3): 143% off on average (our mark is 50%), and 3 are too large in size; 4 of 4 have the right sign. This missed our marks. Their trends across dopants, and the solution energies, are unchecked. A search with twice the effort, from another seed, found a lower form, by over 0.05 eV a cell, in 3 of 35 of the dopants' depths that keep their phase. The largest gain was 1.05 eV a cell, or 70% of their mean solution energy."], "members": [{"member": "HfO2", "note": "The film leaves its phase with the dopants in the middle, so no value here counts from that. The undoped film may have such a lower form too, whether or not its own record has found one, so this doesn't show that the dopants cause it."}, {"member": "ZrO2", "note": "Its record lists doubts. With the dopants in the middle, the bonds of a face's layer change by 0.31 Å, though the film passes our mark, so the values that count from it include that rearrangement.", "r²SCAN+rVV10": 0.023, "r²SCAN": 0.001, "PBEsol": 0.029, "LDA": 0.099, "one-shot HSE06": -0.032}, {"member": "Hf0.5Zr0.5O2", "note": "Its record lists doubts. With the dopants in the middle, the bonds of a face's layer change by 0.31 Å, though the film passes our mark, so the values that count from it include that rearrangement.", "r²SCAN+rVV10": -0.009, "r²SCAN": -0.038, "PBEsol": -0.02, "LDA": 0.073, "one-shot HSE06": -0.078}], "agreement": {"margin": 0.03, "all methods": {"on_each_member's_sign": {"agree": 0, "disagree": 2}, "on_each_pair's_order": {"agree": 0, "disagree": 0, "too_close_to_tell": 1}}, "r²SCAN against r²SCAN+rVV10": {"on_each_member's_sign": {"agree": 0, "disagree": 0, "too_close_to_tell": 2}, "on_each_pair's_order": {"agree": 1, "disagree": 0}, "mean_difference": -0.0255, "mean_absolute_difference_as_percent_of_the_mean_size": null, "mean_absolute_difference_in_changes_between_members_as_percent_of_their_mean_size": 21.9}, "PBEsol against r²SCAN+rVV10": {"on_each_member's_sign": {"agree": 0, "disagree": 0, "too_close_to_tell": 2}, "on_each_pair's_order": {"agree": 1, "disagree": 0}, "mean_difference": -0.0025, "mean_absolute_difference_as_percent_of_the_mean_size": null, "mean_absolute_difference_in_changes_between_members_as_percent_of_their_mean_size": 53.1}, "LDA against r²SCAN+rVV10": {"on_each_member's_sign": {"agree": 0, "disagree": 0, "too_close_to_tell": 2}, "on_each_pair's_order": {"agree": 0, "disagree": 0, "too_close_to_tell": 1}, "mean_difference": 0.079, "mean_absolute_difference_as_percent_of_the_mean_size": null, "mean_absolute_difference_in_changes_between_members_as_percent_of_their_mean_size": 18.7}, "one-shot HSE06 against r²SCAN+rVV10": {"on_each_member's_sign": {"agree": 0, "disagree": 0, "too_close_to_tell": 2}, "on_each_pair's_order": {"agree": 1, "disagree": 0}, "mean_difference": -0.062, "mean_absolute_difference_as_percent_of_the_mean_size": null, "mean_absolute_difference_in_changes_between_members_as_percent_of_their_mean_size": 43.8}}}, {"quantity": "the segregation energy from the second to the top layer, in eV for each atom of the first-named dopant", "methods_and_checks": ["Single points, in VASP unless another code is named, on r²SCAN+rVV10 structures that the learned potential PET-MAD searched, at 0 K with static nuclei. One-shot HSE06 is HSE06's energy and levels on r²SCAN+rVV10's orbitals, without self-consistency. Each member is in the lowest form that was found to keep its phase and its dopants' depth, and their sites in those needn't be alike. r²SCAN+rVV10's segregation energies, against 4 estimated from annealed surfaces (Y in ZrO2 and Al2O3, Ca in MgO and Mg in Al2O3): 143% off on average (our mark is 50%), and 3 are too large in size; 4 of 4 have the right sign. This missed our marks. Their trends across dopants, and the solution energies, are unchecked. A search with twice the effort, from another seed, found a lower form, by over 0.05 eV a cell, in 3 of 35 of the dopants' depths that keep their phase. The largest gain was 1.05 eV a cell, or 70% of their mean solution energy."], "members": [{"member": "HfO2", "note": "The film leaves its phase with the dopants in the middle, so no value here counts from that. The undoped film may have such a lower form too, whether or not its own record has found one, so this doesn't show that the dopants cause it.", "r²SCAN+rVV10": -0.035, "r²SCAN": 0.102, "PBEsol": 0.062, "LDA": -0.138, "one-shot HSE06": 0.23}, {"member": "ZrO2", "note": "Its record lists doubts. With the dopants in the middle, the bonds of a face's layer change by 0.31 Å, though the film passes our mark, so the values that count from it include that rearrangement.", "r²SCAN+rVV10": 0.094, "r²SCAN": 0.206, "PBEsol": 0.149, "LDA": -0.059, "one-shot HSE06": 0.284}, {"member": "Hf0.5Zr0.5O2", "note": "Its record lists doubts. With the dopants in the middle, the bonds of a face's layer change by 0.31 Å, though the film passes our mark, so the values that count from it include that rearrangement.", "r²SCAN+rVV10": -0.005, "r²SCAN": 0.126, "PBEsol": 0.083, "LDA": -0.145, "one-shot HSE06": 0.234}], "agreement": {"margin": 0.03, "all methods": {"on_each_member's_sign": {"agree": 0, "disagree": 3}, "on_each_pair's_order": {"agree": 2, "disagree": 0, "too_close_to_tell": 1}}, "r²SCAN against r²SCAN+rVV10": {"on_each_member's_sign": {"agree": 1, "disagree": 1, "too_close_to_tell": 1}, "on_each_pair's_order": {"agree": 2, "disagree": 0, "too_close_to_tell": 1}, "mean_difference": 0.127, "mean_absolute_difference_as_percent_of_the_mean_size": 283.6, "mean_absolute_difference_in_changes_between_members_as_percent_of_their_mean_size": 19.4}, "PBEsol against r²SCAN+rVV10": {"on_each_member's_sign": {"agree": 1, "disagree": 1, "too_close_to_tell": 1}, "on_each_pair's_order": {"agree": 2, "disagree": 0, "too_close_to_tell": 1}, "mean_difference": 0.08, "mean_absolute_difference_as_percent_of_the_mean_size": 179.1, "mean_absolute_difference_in_changes_between_members_as_percent_of_their_mean_size": 32.6}, "LDA against r²SCAN+rVV10": {"on_each_member's_sign": {"agree": 1, "disagree": 1, "too_close_to_tell": 1}, "on_each_pair's_order": {"agree": 2, "disagree": 0, "too_close_to_tell": 1}, "mean_difference": -0.132, "mean_absolute_difference_as_percent_of_the_mean_size": 295.5, "mean_absolute_difference_in_changes_between_members_as_percent_of_their_mean_size": 38.8}, "one-shot HSE06 against r²SCAN+rVV10": {"on_each_member's_sign": {"agree": 1, "disagree": 1, "too_close_to_tell": 1}, "on_each_pair's_order": {"agree": 2, "disagree": 0, "too_close_to_tell": 1}, "mean_difference": 0.231, "mean_absolute_difference_as_percent_of_the_mean_size": 517.9, "mean_absolute_difference_in_changes_between_members_as_percent_of_their_mean_size": 58.1}}}, {"quantity": "the solution energy in the middle, against the dopants' and the host's own compounds, in eV for each atom of the first-named dopant", "methods_and_checks": ["Single points, in VASP unless another code is named, on r²SCAN+rVV10 structures that the learned potential PET-MAD searched, at 0 K with static nuclei. One-shot HSE06 is HSE06's energy and levels on r²SCAN+rVV10's orbitals, without self-consistency. Each member is in the lowest form that was found to keep its phase and its dopants' depth, and their sites in those needn't be alike. r²SCAN+rVV10's segregation energies, against 4 estimated from annealed surfaces (Y in ZrO2 and Al2O3, Ca in MgO and Mg in Al2O3): 143% off on average (our mark is 50%), and 3 are too large in size; 4 of 4 have the right sign. This missed our marks. Their trends across dopants, and the solution energies, are unchecked. A search with twice the effort, from another seed, found a lower form, by over 0.05 eV a cell, in 3 of 35 of the dopants' depths that keep their phase. The largest gain was 1.05 eV a cell, or 70% of their mean solution energy."], "members": [{"member": "HfO2", "note": "The film leaves its phase with the dopants in the middle, so no value here counts from that. The undoped film may have such a lower form too, whether or not its own record has found one, so this doesn't show that the dopants cause it."}, {"member": "ZrO2", "note": "Its record lists doubts. With the dopants in the middle, the bonds of a face's layer change by 0.31 Å, though the film passes our mark, so the values that count from it include that rearrangement.", "r²SCAN+rVV10": -0.19, "r²SCAN": -0.19, "PBEsol": -0.201, "LDA": -0.231, "one-shot HSE06": -0.182}, {"member": "Hf0.5Zr0.5O2", "note": "Its record lists doubts. With the dopants in the middle, the bonds of a face's layer change by 0.31 Å, though the film passes our mark, so the values that count from it include that rearrangement.", "r²SCAN+rVV10": -0.143, "r²SCAN": -0.141, "PBEsol": -0.158, "LDA": -0.198, "one-shot HSE06": -0.142}], "agreement": {"margin": 0.03, "all methods": {"on_each_member's_sign": {"agree": 2, "disagree": 0}, "on_each_pair's_order": {"agree": 1, "disagree": 0}}, "r²SCAN against r²SCAN+rVV10": {"on_each_member's_sign": {"agree": 2, "disagree": 0}, "on_each_pair's_order": {"agree": 1, "disagree": 0}, "mean_difference": 0.001, "mean_absolute_difference_as_percent_of_the_mean_size": 0.6, "mean_absolute_difference_in_changes_between_members_as_percent_of_their_mean_size": 4.3}, "PBEsol against r²SCAN+rVV10": {"on_each_member's_sign": {"agree": 2, "disagree": 0}, "on_each_pair's_order": {"agree": 1, "disagree": 0}, "mean_difference": -0.013, "mean_absolute_difference_as_percent_of_the_mean_size": 7.8, "mean_absolute_difference_in_changes_between_members_as_percent_of_their_mean_size": 8.5}, "LDA against r²SCAN+rVV10": {"on_each_member's_sign": {"agree": 2, "disagree": 0}, "on_each_pair's_order": {"agree": 1, "disagree": 0}, "mean_difference": -0.048, "mean_absolute_difference_as_percent_of_the_mean_size": 28.8, "mean_absolute_difference_in_changes_between_members_as_percent_of_their_mean_size": 29.8}, "one-shot HSE06 against r²SCAN+rVV10": {"on_each_member's_sign": {"agree": 2, "disagree": 0}, "on_each_pair's_order": {"agree": 1, "disagree": 0}, "mean_difference": 0.0045, "mean_absolute_difference_as_percent_of_the_mean_size": 2.7, "mean_absolute_difference_in_changes_between_members_as_percent_of_their_mean_size": 14.9}}}, {"quantity": "the solution energy in the top layer, against the dopants' and the host's own compounds, in eV for each atom of the first-named dopant", "methods_and_checks": ["Single points, in VASP unless another code is named, on r²SCAN+rVV10 structures that the learned potential PET-MAD searched, at 0 K with static nuclei. One-shot HSE06 is HSE06's energy and levels on r²SCAN+rVV10's orbitals, without self-consistency. Each member is in the lowest form that was found to keep its phase and its dopants' depth, and their sites in those needn't be alike. r²SCAN+rVV10's segregation energies, against 4 estimated from annealed surfaces (Y in ZrO2 and Al2O3, Ca in MgO and Mg in Al2O3): 143% off on average (our mark is 50%), and 3 are too large in size; 4 of 4 have the right sign. This missed our marks. Their trends across dopants, and the solution energies, are unchecked. A search with twice the effort, from another seed, found a lower form, by over 0.05 eV a cell, in 3 of 35 of the dopants' depths that keep their phase. The largest gain was 1.05 eV a cell, or 70% of their mean solution energy."], "members": [{"member": "HfO2", "note": "The film leaves its phase with the dopants in the middle, so no value here counts from that. The undoped film may have such a lower form too, whether or not its own record has found one, so this doesn't show that the dopants cause it.", "r²SCAN+rVV10": -0.239, "r²SCAN": -0.133, "PBEsol": -0.157, "LDA": -0.329, "one-shot HSE06": -0.037}, {"member": "ZrO2", "note": "Its record lists doubts. With the dopants in the middle, the bonds of a face's layer change by 0.31 Å, though the film passes our mark, so the values that count from it include that rearrangement.", "r²SCAN+rVV10": -0.073, "r²SCAN": 0.016, "PBEsol": -0.022, "LDA": -0.192, "one-shot HSE06": 0.07}, {"member": "Hf0.5Zr0.5O2", "note": "Its record lists doubts. With the dopants in the middle, the bonds of a face's layer change by 0.31 Å, though the film passes our mark, so the values that count from it include that rearrangement.", "r²SCAN+rVV10": -0.157, "r²SCAN": -0.054, "PBEsol": -0.095, "LDA": -0.269, "one-shot HSE06": 0.014}], "agreement": {"margin": 0.03, "all methods": {"on_each_member's_sign": {"agree": 1, "disagree": 1, "too_close_to_tell": 1}, "on_each_pair's_order": {"agree": 3, "disagree": 0}}, "r²SCAN against r²SCAN+rVV10": {"on_each_member's_sign": {"agree": 2, "disagree": 0, "too_close_to_tell": 1}, "on_each_pair's_order": {"agree": 3, "disagree": 0}, "mean_difference": 0.0993, "mean_absolute_difference_as_percent_of_the_mean_size": 63.5, "mean_absolute_difference_in_changes_between_members_as_percent_of_their_mean_size": 10.2}, "PBEsol against r²SCAN+rVV10": {"on_each_member's_sign": {"agree": 2, "disagree": 0, "too_close_to_tell": 1}, "on_each_pair's_order": {"agree": 3, "disagree": 0}, "mean_difference": 0.065, "mean_absolute_difference_as_percent_of_the_mean_size": 41.6, "mean_absolute_difference_in_changes_between_members_as_percent_of_their_mean_size": 18.7}, "LDA against r²SCAN+rVV10": {"on_each_member's_sign": {"agree": 3, "disagree": 0}, "on_each_pair's_order": {"agree": 3, "disagree": 0}, "mean_difference": -0.107, "mean_absolute_difference_as_percent_of_the_mean_size": 68.4, "mean_absolute_difference_in_changes_between_members_as_percent_of_their_mean_size": 17.5}, "one-shot HSE06 against r²SCAN+rVV10": {"on_each_member's_sign": {"agree": 1, "disagree": 1, "too_close_to_tell": 1}, "on_each_pair's_order": {"agree": 3, "disagree": 0}, "mean_difference": 0.172, "mean_absolute_difference_as_percent_of_the_mean_size": 110.0, "mean_absolute_difference_in_changes_between_members_as_percent_of_their_mean_size": 35.5}}}, {"quantity": "the change in the top's vacuum level over the bottom's, with the dopants in the top layer, in eV", "methods_and_checks": ["Single points, in VASP unless another code is named, on r²SCAN+rVV10 structures that the learned potential PET-MAD searched, at 0 K with static nuclei. One-shot HSE06 is HSE06's energy and levels on r²SCAN+rVV10's orbitals, without self-consistency. Each member is in the lowest form that was found to keep its phase and its dopants' depth, and their sites in those needn't be alike. It hasn't been checked against measurements. A search with twice the effort, from another seed, found a lower form, by over 0.05 eV a cell, in 3 of 35 of the dopants' depths that keep their phase. The largest gain was 1.05 eV a cell, or 70% of their mean solution energy. A doped film often has several nearly tied forms, and which is lowest can change the vacuum's step by 1 eV, or as much as its whole size."], "members": [{"member": "HfO2", "note": "The film leaves its phase with the dopants in the middle, so no value here counts from that. The undoped film may have such a lower form too, whether or not its own record has found one, so this doesn't show that the dopants cause it.", "r²SCAN+rVV10": -1.79, "r²SCAN": -1.8, "PBEsol": -1.66, "LDA": -1.65}, {"member": "ZrO2", "note": "Its record lists doubts. With the dopants in the middle, the bonds of a face's layer change by 0.31 Å, though the film passes our mark, so the values that count from it include that rearrangement.", "r²SCAN+rVV10": -1.52, "r²SCAN": -1.53, "PBEsol": -1.4, "LDA": -1.4}, {"member": "Hf0.5Zr0.5O2", "note": "Its record lists doubts. With the dopants in the middle, the bonds of a face's layer change by 0.31 Å, though the film passes our mark, so the values that count from it include that rearrangement.", "r²SCAN+rVV10": -1.66, "r²SCAN": -1.67, "PBEsol": -1.54, "LDA": -1.53}], "agreement": {"margin": 0.05, "all methods": {"on_each_member's_sign": {"agree": 3, "disagree": 0}, "on_each_pair's_order": {"agree": 3, "disagree": 0}}, "r²SCAN against r²SCAN+rVV10": {"on_each_member's_sign": {"agree": 3, "disagree": 0}, "on_each_pair's_order": {"agree": 3, "disagree": 0}, "mean_difference": -0.01, "mean_absolute_difference_as_percent_of_the_mean_size": 0.6, "mean_absolute_difference_in_changes_between_members_as_percent_of_their_mean_size": 0.0}, "PBEsol against r²SCAN+rVV10": {"on_each_member's_sign": {"agree": 3, "disagree": 0}, "on_each_pair's_order": {"agree": 3, "disagree": 0}, "mean_difference": 0.123, "mean_absolute_difference_as_percent_of_the_mean_size": 7.4, "mean_absolute_difference_in_changes_between_members_as_percent_of_their_mean_size": 3.7}, "LDA against r²SCAN+rVV10": {"on_each_member's_sign": {"agree": 3, "disagree": 0}, "on_each_pair's_order": {"agree": 3, "disagree": 0}, "mean_difference": 0.13, "mean_absolute_difference_as_percent_of_the_mean_size": 7.8, "mean_absolute_difference_in_changes_between_members_as_percent_of_their_mean_size": 7.4}}}]}